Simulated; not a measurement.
{"formula": "CoCO3", "space_group": "R-3c", "property": "the elastic constants, and the bulk, shear and Young's moduli", "method": {"name": "small strains, starting from the crystal as relaxed in PBE+U (U = 3.32 eV on Co)", "program": "our DFT code", "run_in": "PBE+U", "as_run": ["Our DFT code strained the relaxed crystal, in PBE+U."], "by_quantity": ["bulk modulus: PBE+U, Hill's mean"], "in_general": "The cell is strained slightly along each independent direction, its atoms are relaxed, and the elastic constants are read from the stresses, in the ground state's own method and magnetic order. The moduli are Hill's means for a dense polycrystal at 0 K. They say how a perfect crystal gives at first, and nothing of when it yields or breaks. Our DFT code, VASP or ABINIT gives the forces and stresses, and our own scripts fit the constants to them. Outside our DFT code they also relax the atoms, and they correct VASP's stress for its cutoff."}, "notes": ["Our DFT code strained the relaxed crystal, in PBE+U."], "structure": {"cell": {"a": 4.722, "c": 15.143}, "sites": [["Co", "6b", 0, 0, 0], ["C", "6a", 0, 0, 0.25], ["O", "18e", 0.2741, 0, 0.25]], "relaxed_in": "PBE+U (U = 3.32 eV on Co)", "starting_structure": "a measured one from the Crystallography Open Database"}, "values": {"bulk_modulus_in_GPa": 114, "shear_modulus_in_GPa": 52, "Young's_modulus_in_GPa": 136}, "notes_on_the_results": {"notes": ["Elastic constants in GPa (atoms relaxed under strains of about 1%, x along a and y in the plane of a and b): C₁₁ = 229, C₁₂ = 97.8, C₁₃ = 68.9, C₃₃ = 139, C₄₄ = 43.9, C₁₄ = 11.1.", "A polycrystal, by Hill's mean: bulk modulus 114 GPa, shear modulus 52.5 GPa, Young's modulus 136 GPa, Poisson's ratio 0.30."]}, "run_times": {"this_calculation": ["Our DFT code, PBE+U relaxation in a fixed cell for the elastic constants, 5 runs (10 atoms, 200 k-points, spin-polarised): from 10 s (3 steps) to 73 s (5 steps) on 16 vCPUs, summing to 2.7 min."]}}